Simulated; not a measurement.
{"formula": "Nd5O4(TeO3)2Cl3", "space_group": "C2/m", "property": "effective masses", "method": {"name": "r²SCAN without spin–orbit coupling or phonons, as the bare bands' conductivity masses, averaged over each edge's carriers at 300 K", "program": "Our DFT code and BoltzTraP2 26.3.1", "known_error": "We have no test with 4f electrons in the core, and in our tests against HSE06 with spin–orbit coupling, r²SCAN's mean masses were 8% off for the electrons of 12 semiconductors and 13% off for the holes of nine, which were mostly too light."}, "notes": ["A carrier's mass is the harmonic mean over directions.", "The distance to the next band is the least at one k-point, among the states within 0.1 eV of the edge.", "Spin–orbit coupling on its heavy atoms can change the masses markedly.", "Real 4f levels, which are left out, can lie within the gap, and then take the place of a band edge.", "Values are capped at 50 mₑ. A heavier mass is only rough, and the interpolation's noise can make it far too light.", "Coordinates of k are in the reciprocal axes of the conventional cell.", "The remaining notes are on the crystal's structure and ground state.", "Nd is calculated as trivalent, with its 4f electrons held in the core, so their moment and levels are left out. Its PAW file is pslibrary's, regenerated with an added f projector that was set by agreement with VASP.", "The gap in r²SCAN is usually too narrow, but the 4f levels that are left out, above all Pr's and Tb's, can really lie inside a wide gap, and make the real one narrower still.", "The ground state's values with spin–orbit coupling are our DFT code's without it, plus the changes that VASP finds in r²SCAN, since our DFT code can't add it with our PAW files that hold 4f electrons in the core."], "structure": {"cell": {"a": 12.762, "b": 5.668, "c": 10.196, "beta": 90.32}, "sites": [["Nd", "2a", 0, 0, 0], ["Nd", "4i", 0.2908, 0, 0.1052], ["Nd", "4i", 0.3985, 0, 0.7684], ["Te", "4i", 0.0854, 0, 0.6733], ["Cl", "2d", 0, 0.5, 0.5], ["Cl", "4i", 0.1624, 0, 0.3491], ["O", "4i", 0.2246, 0, 0.7192], ["O", "8j", 0.052, 0.2415, 0.7957], ["O", "8j", 0.1456, 0.2534, 0.058]], "relaxed_in": "r²SCAN", "starting_structure": "a calculated one from the Materials Project"}, "values": {"electron_mass_mₑ": 1.2, "electron_masses_by_direction_mₑ": {"along b": 0.63, "along c": 1.2, "along a": 35}, "electron_density_of_states_mass_mₑ": 2.9, "effective_density_of_conduction_states_at_300_K_per_cm3": 1.2e+20, "conduction_bottom_at": "near k = (0.06, 0.52, 0.49)", "distance_to_the_next_conduction_band_eV": 0.56, "hole_mass_mₑ": 2.3, "hole_masses_by_direction_mₑ": {"along b": 0.81, "along a": 14, "along c": "over 50"}, "hole_density_of_states_mass_mₑ": 7.6, "effective_density_of_valence_states_at_300_K_per_cm3": 5.3e+20, "valence_top_at": "near k = (0.74, 0, 0.29)", "distance_to_the_next_valence_band_eV": 0.0}, "ground_state": {"method": "r²SCAN", "program": "our DFT code", "energy_above_hull_meV_per_atom": 0, "magnetic_order_without_4f_moments": "none"}, "notes_on_the_results": {"notes": ["Holes, whose edge lies at a point near k = (0.74, 0, 0.29): 0.81 mₑ along b, 14.2 along a and 1800 along c, with a harmonic mean of 2.29. Their density-of-states mass, with all bands and valleys, is 7.61 mₑ. At the edge's own wavevector, the next band lies 0.06 eV lower. Among the states within 0.1 eV of the edge, that vertical distance falls to zero."]}, "run_times": {"this_property": ["Our DFT code, r²SCAN single point with band energies, 5 runs (20 atoms, 30 k-points): from 12 s (bands at 50 k-points) to 32 s (bands at 286 k-points) on 16 vCPUs (AMD EPYC), summing to 2.0 min.", "Our DFT code, r²SCAN single point with band energies (20 atoms, 30 k-points, bands at 2 k-points): 13 s on 4 vCPUs (AMD EPYC).", "BoltzTraP2, band interpolation and Boltzmann transport (20 atoms, 6 bands, 561 irreducible k-points): 7 s on 4 vCPUs (AMD EPYC).", "Together these used 33 vCPU-minutes."]}}